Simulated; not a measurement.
{"material": "amorphous Sr₀.₉Hf₀.₁O₁.₁ on monolayer WS₂", "family": "amorphous insulators on monolayer channels", "design": {"channel": "WS2", "host": "Sr", "guest": "Hf", "share": 0.1, "nitrogen": 0}, "what": "one periodic stack of amorphous Sr₀.₉Hf₀.₁O₁.₁ and monolayer WS₂, with two interfaces", "formula": "Hf5Sr47W12H8O61S24", "method": "A stack is periodic, with one perfect trigonal prismatic sheet of 12 formula units between the two faces of a film of the insulator. The film was melted and quenched alone by the learned potential PET-MAD, with every mass set to 25 u, and four hydrogens on each face, which extra anions balance (two H₂O in an oxide). Restraints kept it within 21 Å, the anions apart, and each hydrogen on an anion near its face. That potential, with D3's dispersion, laid the sheet on the film and set the stack's height. Then r²SCAN+rVV10 relaxed its atoms for up to about eight steps at Γ, and r²SCAN at one other k-point lined up the sheet and the film's middle by the potentials at their atoms. The insulator's edges are medians over 6 cells of the glass alone, which PET-MAD quenched and r²SCAN relaxed. They are from PBE0 with 1/ε∞ of exact exchange, in one snapshot of PET-MAD's zero-point and 300 K vibrations. The sheet is cut from the 2H crystal, as r²SCAN+rVV10 relaxes that. Its edges are the free sheet's in HSE06, each moved as spin–orbit coupling moves r²SCAN's. The code is our DFT code, but for the crystal, the spin–orbit shifts and the glass's ε∞, which are VASP's.", "check_against_measurements": {"summary": "This method failed its check, against 20 barriers for holes by photoemission on MoS₂ and WS₂ of one or more layers. A change of insulator was 1.31 eV off (root mean square), where 0.5 was allowed and predicting no change gives 1.28. The values were 1.0 eV off, and the worst, one each of TiO₂ and ZnO, 2.5 eV. Three changes of channel on silica were 0.95 eV off, against 0.57. Six conduction edges by internal photoemission were from 0.4 eV too low to 1.4 eV too high. These figures are from before hydrogen was tethered to the anions in the melt. The channel's gap, which the barrier for electrons subtracts, is unchecked, as are the density, the permittivity and the bonds.", "properties": {}}, "caveats": ["The barriers rest on the dipoles of the film's faces, which the potential and the assumed amount of hydrogen set, and the standard errors leave that out. The potential feels no long-range field, and nothing keeps a film unpolarised. So a stack's barriers are for the film's middle, between faces whose own can differ by 2 eV. An insulator that is grown on a sheet may meet it quite differently, and its screening of the sheet's gap isn't included.", "A stack has a gap if r²SCAN gives it over 0.3 eV at its one k-point. The others are averaged in, and the mean is unsound if they are the majority.", "By our own rule, a cell is partly crystallised if its cations' strongest Bragg peak is over half a perfect crystal's. Glassy ones have 0.15 to 0.4 of it, and some lie between.", "The hybrid's gaps of these glasses can miss those of real films by about 2 eV either way. Silica's is 9.9 eV against a measured 8.9 (Afanas'ev and Stesmans, 2000).", "The quick quench leaves defects in some films, such as molecules of water, or silicon with under four anions."], "this_stack": {"electron_barrier_ev": 2.145, "hole_barrier_ev": 0.112, "r2scan_gap_at_one_k_point_ev": 1.094}, "mean_of_all_stacks": {"electron_barrier_ev": null, "hole_barrier_ev": null, "percent_with_a_gap": 25.0}, "partly_crystallised": false, "strongest_bragg_peak_of_the_cations": 0.459, "closest_pair_across_without_hydrogen": {"atoms": "S–O", "angstrom": 2.63}, "hydrogens_on_no_anion": 0, "oxygens_with_two_or_more_hydrogens": 0, "quench_ps": 15.6, "structure_from_learned_potential": {"lattice_angstrom": [[10.97, 0.0, 0.0], [-5.485, 9.5, 0.0], [0.0, 0.0, 26.267]], "sites_fractional": [["W", 0.1467, 0.6529, 0.0509], ["S", 0.8152, 0.3216, 0.9913], ["S", 0.8122, 0.3193, 0.1103], ["W", 0.315, 0.9871, 0.049], ["S", 0.9806, 0.6509, 0.9902], ["S", 0.9803, 0.656, 0.1095], ["W", 0.1472, 0.1544, 0.0495], ["S", 0.8114, 0.8178, 0.9898], ["S", 0.817, 0.8237, 0.1085], ["W", 0.3141, 0.4871, 0.0522], ["S", 0.9822, 0.1573, 0.9902], ["S", 0.9806, 0.1524, 0.1096], ["W", 0.4818, 0.8207, 0.0506], ["S", 0.1478, 0.4865, 0.9925], ["S", 0.1466, 0.4875, 0.1112], ["W", 0.4803, 0.3189, 0.0511], ["S", 0.1482, 0.9877, 0.9893], ["S", 0.1455, 0.9856, 0.1064], ["W", 0.6481, 0.6535, 0.0515], ["S", 0.3157, 0.3235, 0.9917], ["S", 0.3128, 0.3178, 0.1105], ["W", 0.815, 0.988, 0.0488], ["S", 0.4817, 0.6526, 0.9931], ["S", 0.4825, 0.6556, 0.1111], ["W", 0.647, 0.1536, 0.0498], ["S", 0.3138, 0.8176, 0.9908], ["S", 0.3146, 0.8219, 0.109], ["W", 0.8137, 0.4872, 0.0509], ["S", 0.4819, 0.1547, 0.9904], ["S", 0.4798, 0.151, 0.1094], ["W", 0.9797, 0.8188, 0.0482], ["S", 0.6461, 0.4865, 0.9923], ["S", 0.6468, 0.486, 0.111], ["W", 0.9807, 0.3208, 0.0514], ["S", 0.6459, 0.9864, 0.9899], ["S", 0.6502, 0.9883, 0.1077], ["Sr", 0.1992, 0.9631, 0.6741], ["O", 0.6009, 0.5595, 0.6487], ["Sr", 0.2371, 0.2618, 0.7487], ["Sr", 0.3103, 0.1675, 0.5544], ["Hf", 0.8939, 0.4036, 0.3506], ["O", 0.4899, 0.337, 0.7609], ["Sr", 0.8304, 0.3457, 0.5967], ["Sr", 0.3752, 0.7827, 0.7061], ["Sr", 0.6619, 0.809, 0.6312], ["Sr", 0.3128, 0.865, 0.228], ["O", 0.1411, 0.9716, 0.7658], ["Sr", 0.6023, 0.4387, 0.3597], ["O", 0.0795, 0.4066, 0.6242], ["Sr", 0.0797, 0.7627, 0.3374], ["O", 0.1655, 0.5861, 0.5101], ["O", 0.7119, 0.7842, 0.5335], ["O", 0.8591, 0.9694, 0.8393], ["O", 0.8478, 0.9815, 0.4619], ["Sr", 0.4904, 0.0031, 0.5855], ["Sr", 0.0545, 0.0324, 0.4136], ["Sr", 0.7039, 0.1095, 0.7087], ["O", 0.7011, 0.9615, 0.3206], ["Sr", 0.7895, 0.7121, 0.8634], ["O", 0.8489, 0.6752, 0.765], ["O", 0.8656, 0.3255, 0.274], ["Sr", 0.6913, 0.2895, 0.4772], ["O", 0.3434, 0.2667, 0.3819], ["O", 0.5421, 0.3309, 0.2693], ["O", 0.963, 0.2499, 0.3688], ["Sr", 0.0039, 0.1412, 0.6453], ["O", 0.1783, 0.2286, 0.473], ["O", 0.019, 0.9605, 0.2985], ["Sr", 0.2525, 0.5683, 0.8204], ["O", 0.7384, 0.6871, 0.2254], ["Sr", 0.3909, 0.0618, 0.4085], ["O", 0.4101, 0.7381, 0.6086], ["Sr", 0.072, 0.3949, 0.4441], ["O", 0.106, 0.7064, 0.693], ["O", 0.56, 0.9737, 0.2183], ["O", 0.8942, 0.6014, 0.5673], ["O", 0.3238, 0.5075, 0.4323], ["O", 0.0133, 0.529, 0.7959], ["O", 0.358, 0.157, 0.8758], ["O", 0.3614, 0.9517, 0.3183], ["Sr", 0.8879, 0.9205, 0.7492], ["Sr", 0.3471, 0.4854, 0.6364], ["O", 0.5126, 0.585, 0.3209], ["Sr", 0.7406, 0.4033, 0.788], ["Sr", 0.2595, 0.4291, 0.3469], ["Sr", 0.1556, 0.6685, 0.5947], ["Sr", 0.7892, 0.4864, 0.2367], ["O", 0.0603, 0.6957, 0.2372], ["O", 0.4616, 0.9616, 0.8785], ["Sr", 0.4212, 0.4068, 0.8717], ["Sr", 0.929, 0.2163, 0.8242], ["O", 0.2819, 0.7971, 0.7883], ["O", 0.108, 0.5432, 0.3379], ["Sr", 0.9696, 0.8592, 0.5665], ["O", 0.6778, 0.4566, 0.8724], ["Sr", 0.4599, 0.7728, 0.3376], ["O", 0.6845, 0.1524, 0.7958], ["O", 0.8522, 0.7729, 0.4042], ["O", 0.1604, 0.8855, 0.422], ["Sr", 0.4195, 0.0667, 0.7985], ["O", 0.9045, 0.4668, 0.4249], ["O", 0.4505, 0.2306, 0.476], ["O", 0.6326, 0.853, 0.7236], ["O", 0.1985, 0.3241, 0.2643], ["O", 0.9254, 0.8832, 0.6547], ["Sr", 0.5601, 0.5931, 0.7469], ["O", 0.6739, 0.2418, 0.3757], ["O", 0.2191, 0.9212, 0.58], ["Sr", 0.042, 0.4491, 0.7118], ["Sr", 0.0237, 0.676, 0.4722], ["Sr", 0.2828, 0.155, 0.2919], ["O", 0.2551, 0.0463, 0.21], ["Sr", 0.7304, 0.0571, 0.4036], ["Hf", 0.0736, 0.7429, 0.7856], ["Sr", 0.6075, 0.8984, 0.8298], ["O", 0.8382, 0.5456, 0.3243], ["Sr", 0.6321, 0.5158, 0.5556], ["Sr", 0.4121, 0.6822, 0.5018], ["O", 0.5508, 0.6519, 0.8322], ["O", 0.3834, 0.4353, 0.5369], ["Sr", 0.605, 0.1369, 0.2872], ["Hf", 0.8018, 0.0508, 0.5284], ["O", 0.3009, 0.5361, 0.9048], ["Sr", 0.7644, 0.7775, 0.3183], ["O", 0.9652, 0.1843, 0.733], ["Sr", 0.004, 0.8673, 0.2124], ["O", 0.5821, 0.2697, 0.5792], ["O", 0.3065, 0.5209, 0.727], ["Hf", 0.3783, 0.3665, 0.457], ["Sr", 0.9374, 0.1418, 0.2859], ["Hf", 0.7107, 0.7578, 0.4532], ["O", 0.9922, 0.0853, 0.5582], ["O", 0.0366, 0.7905, 0.8532], ["O", 0.7432, 0.0615, 0.6048], ["Sr", 0.4573, 0.4894, 0.2374], ["O", 0.6048, 0.5387, 0.4584], ["O", 0.8878, 0.256, 0.5124], ["Sr", 0.1078, 0.0359, 0.862], ["O", 0.2631, 0.2225, 0.6482], ["O", 0.6143, 0.0281, 0.4996], ["O", 0.5737, 0.7964, 0.4215], ["O", 0.7872, 0.3725, 0.6878], ["O", 0.1779, 0.2901, 0.8319], ["Sr", 0.1132, 0.4989, 0.2436], ["Sr", 0.5265, 0.292, 0.671], ["Sr", 0.8561, 0.6287, 0.6726], ["Sr", 0.1293, 0.3401, 0.5447], ["O", 0.4539, 0.035, 0.6842], ["O", 0.368, 0.6706, 0.2421], ["H", 0.6165, 0.9908, 0.1884], ["H", 0.3162, 0.1131, 0.1851], ["H", 0.7157, 0.7179, 0.1943], ["H", 0.4558, 0.7481, 0.2292], ["H", 0.3697, 0.8926, 0.8902], ["H", 0.4036, 0.1126, 0.8932], ["H", 0.3665, 0.6289, 0.9168], ["H", 0.6967, 0.4099, 0.8996]]}, "structure_after_r2scan": {"lattice_angstrom": [[10.97, 0.0, 0.0], [-5.485, 9.5, 0.0], [0.0, 0.0, 26.267]], "sites_fractional": [["W", 0.1647, 0.6002, 0.0458], ["S", 0.8315, 0.267, 0.9867], ["S", 0.8301, 0.2654, 0.1066], ["W", 0.3323, 0.934, 0.0452], ["S", 0.9971, 0.5974, 0.9855], ["S", 0.9983, 0.6008, 0.1057], ["W", 0.1642, 0.1001, 0.046], ["S", 0.8285, 0.7645, 0.9861], ["S", 0.8344, 0.7691, 0.105], ["W", 0.3311, 0.435, 0.0474], ["S", 0.9985, 0.1019, 0.9861], ["S", 0.9971, 0.0985, 0.1061], ["W", 0.4981, 0.7667, 0.0461], ["S", 0.1657, 0.4334, 0.9868], ["S", 0.1635, 0.4348, 0.1069], ["W", 0.497, 0.2657, 0.0475], ["S", 0.1652, 0.9342, 0.9851], ["S", 0.1632, 0.9306, 0.1041], ["W", 0.6639, 0.5998, 0.0479], ["S", 0.3322, 0.2694, 0.9875], ["S", 0.3297, 0.2661, 0.1065], ["W", 0.8311, 0.934, 0.0453], ["S", 0.498, 0.5987, 0.9874], ["S", 0.4978, 0.6017, 0.1074], ["W", 0.663, 0.0998, 0.0461], ["S", 0.3319, 0.7656, 0.9857], ["S", 0.3314, 0.7677, 0.1055], ["W", 0.8316, 0.4329, 0.0469], ["S", 0.4982, 0.1022, 0.9861], ["S", 0.4965, 0.0985, 0.1063], ["W", 0.9983, 0.7653, 0.0446], ["S", 0.6634, 0.4326, 0.9887], ["S", 0.665, 0.4329, 0.1075], ["W", 0.9982, 0.2673, 0.0469], ["S", 0.6633, 0.9336, 0.9856], ["S", 0.6657, 0.9338, 0.1054], ["Sr", 0.1931, 0.9792, 0.676], ["O", 0.5944, 0.5748, 0.6518], ["Sr", 0.2279, 0.2767, 0.7493], ["Sr", 0.3071, 0.1848, 0.5563], ["Hf", 0.8869, 0.4203, 0.3521], ["O", 0.4798, 0.3511, 0.767], ["Sr", 0.8242, 0.3605, 0.599], ["Sr", 0.3681, 0.7968, 0.7086], ["Sr", 0.6562, 0.8254, 0.6331], ["Sr", 0.3068, 0.8872, 0.2243], ["O", 0.1385, 0.9882, 0.7683], ["Sr", 0.5964, 0.4553, 0.3623], ["O", 0.0745, 0.4242, 0.6262], ["Sr", 0.0735, 0.7812, 0.3388], ["O", 0.1598, 0.603, 0.5117], ["O", 0.7063, 0.8031, 0.5353], ["O", 0.8523, 0.9824, 0.8403], ["O", 0.8428, 0.9988, 0.463], ["Sr", 0.4849, 0.0181, 0.5874], ["Sr", 0.0527, 0.0516, 0.4162], ["Sr", 0.6982, 0.1245, 0.7097], ["O", 0.6921, 0.981, 0.3189], ["Sr", 0.7853, 0.7263, 0.8604], ["O", 0.8421, 0.69, 0.7674], ["O", 0.8605, 0.3435, 0.2747], ["Sr", 0.6861, 0.3057, 0.4797], ["O", 0.3366, 0.2817, 0.3828], ["O", 0.5344, 0.3464, 0.2697], ["O", 0.9572, 0.2687, 0.3702], ["Sr", 0.9973, 0.1574, 0.6464], ["O", 0.1739, 0.247, 0.4746], ["O", 0.0108, 0.9751, 0.2994], ["Sr", 0.2472, 0.5802, 0.8251], ["O", 0.7276, 0.7036, 0.2262], ["Sr", 0.3884, 0.0844, 0.4085], ["O", 0.4037, 0.755, 0.6122], ["Sr", 0.0651, 0.4117, 0.4465], ["O", 0.0998, 0.7239, 0.6995], ["O", 0.5524, 0.9956, 0.21], ["O", 0.8894, 0.6169, 0.5715], ["O", 0.3187, 0.5254, 0.4339], ["O", 0.0096, 0.5439, 0.7983], ["O", 0.3532, 0.1596, 0.8806], ["O", 0.3522, 0.9713, 0.3142], ["Sr", 0.884, 0.9361, 0.7497], ["Sr", 0.3414, 0.5023, 0.6379], ["O", 0.5039, 0.6008, 0.3222], ["Sr", 0.7383, 0.4193, 0.7883], ["Sr", 0.2514, 0.4412, 0.3497], ["Sr", 0.1495, 0.6838, 0.5961], ["Sr", 0.7807, 0.5027, 0.2397], ["O", 0.0537, 0.715, 0.2342], ["O", 0.4563, 0.9721, 0.8844], ["Sr", 0.4186, 0.4066, 0.8662], ["Sr", 0.9218, 0.2297, 0.8251], ["O", 0.2799, 0.8117, 0.7923], ["O", 0.1028, 0.5615, 0.3381], ["Sr", 0.9642, 0.8755, 0.5685], ["O", 0.6741, 0.4739, 0.8731], ["Sr", 0.4494, 0.7876, 0.3381], ["O", 0.677, 0.1669, 0.7974], ["O", 0.8497, 0.7891, 0.4059], ["O", 0.1591, 0.9022, 0.4222], ["Sr", 0.4135, 0.0815, 0.7984], ["O", 0.8985, 0.4834, 0.4259], ["O", 0.4461, 0.2489, 0.477], ["O", 0.6267, 0.8677, 0.7268], ["O", 0.1947, 0.3434, 0.2654], ["O", 0.9201, 0.8994, 0.6566], ["Sr", 0.5533, 0.6096, 0.7488], ["O", 0.6698, 0.2595, 0.3751], ["O", 0.2136, 0.9375, 0.5825], ["Sr", 0.0375, 0.464, 0.7141], ["Sr", 0.019, 0.6941, 0.4733], ["Sr", 0.2785, 0.169, 0.2923], ["O", 0.2384, 0.0641, 0.2068], ["Sr", 0.7241, 0.0732, 0.4047], ["Hf", 0.0712, 0.7559, 0.7868], ["Sr", 0.6007, 0.9145, 0.8295], ["O", 0.8318, 0.5631, 0.3255], ["Sr", 0.6275, 0.5337, 0.5578], ["Sr", 0.4085, 0.7016, 0.5023], ["O", 0.5371, 0.6649, 0.8356], ["O", 0.3784, 0.4526, 0.5384], ["Sr", 0.6015, 0.1509, 0.2864], ["Hf", 0.7959, 0.0657, 0.5303], ["O", 0.3342, 0.5709, 0.91], ["Sr", 0.7558, 0.7949, 0.3213], ["O", 0.9591, 0.1993, 0.7348], ["Sr", 0.9921, 0.8845, 0.2146], ["O", 0.5749, 0.2856, 0.5815], ["O", 0.3, 0.5358, 0.73], ["Hf", 0.3738, 0.3855, 0.4595], ["Sr", 0.9356, 0.162, 0.2887], ["Hf", 0.7089, 0.7768, 0.4546], ["O", 0.9864, 0.1009, 0.5596], ["O", 0.0316, 0.8032, 0.8549], ["O", 0.7381, 0.0781, 0.6069], ["Sr", 0.4492, 0.5069, 0.2403], ["O", 0.5996, 0.5574, 0.4604], ["O", 0.8811, 0.2717, 0.5148], ["Sr", 0.1029, 0.0474, 0.8605], ["O", 0.2577, 0.2391, 0.651], ["O", 0.6081, 0.0415, 0.5011], ["O", 0.5741, 0.8125, 0.4196], ["O", 0.78, 0.3877, 0.6907], ["O", 0.1723, 0.3058, 0.8342], ["Sr", 0.1084, 0.5196, 0.2468], ["Sr", 0.5198, 0.3081, 0.6734], ["Sr", 0.8509, 0.6445, 0.6745], ["Sr", 0.1234, 0.3564, 0.5464], ["O", 0.4476, 0.0516, 0.6878], ["O", 0.3634, 0.6917, 0.2399], ["H", 0.6347, 0.003, 0.1942], ["H", 0.2934, 0.1437, 0.1851], ["H", 0.6984, 0.7364, 0.1971], ["H", 0.4511, 0.769, 0.227], ["H", 0.3618, 0.8931, 0.8875], ["H", 0.3943, 0.1047, 0.8937], ["H", 0.4287, 0.6406, 0.8981], ["H", 0.6843, 0.412, 0.8962]]}, "definitions": "The barrier for holes is the channel's valence edge less the insulator's, and that for electrons is the insulator's conduction edge less the channel's. By our own rule, the glass's valence edge passes over one filled level for every 20 anions, which in oxides usually puts it 0.2 to 0.7 eV under the highest, and with nitrogen can put it further. Its conduction edge passes over up to as many empty levels that are spread over fewer than ten atoms.", "notes_on_the_results": {"why_null": "Most of this design's stacks have no gap, so charge can cross their interfaces and pin the line-up. The mean barriers are left null, as are those of each stack with no gap."}, "run_times": ["r²SCAN and HSE06 on the channel in our DFT code, 2 runs (3 to 12 atoms): 22 to 28 s each on 16 vCPUs (AMD EPYC, Intel Xeon).", "melt, quench and vibrations of the glass with PET-MAD, 6 runs (101 atoms): 1,676 to 2,300 s each on 4 vCPUs (AMD EPYC).", "r²SCAN relaxation of the glass in our DFT code, 6 runs (101 atoms): 177 to 841 s each on 16 vCPUs (AMD EPYC, Intel Xeon).", "levels of the glass in our DFT code, once with HSE06 and twice with dielectric-dependent PBE0, 6 runs (101 atoms): 343 to 784 s each on 16 vCPUs (AMD EPYC).", "melt and quench of the film with PET-MAD, 16 runs (121 atoms): 1,746 to 2,391 s each on 4 vCPUs (AMD EPYC).", "relaxation of the sheet on the film with PET-MAD and D3, 16 runs (157 atoms): 181 to 822 s each on 4 vCPUs (AMD EPYC, Intel Xeon).", "r²SCAN+rVV10 relaxation of the stack in our DFT code, 16 runs (157 atoms): 100 to 412 s each on 16 vCPUs (AMD EPYC, Intel Xeon)."]}